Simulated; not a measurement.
{"material": "amorphous Ge₂₄Si₁₀Se₄₁Te₂₅", "nominal_atomic_percent": {"Ge": 24.0, "Se": 41.0, "Si": 10.0, "Te": 25.0}, "how_its_cells_were_made": "A learned potential (a NEP) cooled 6 melts of about 100 atoms (starting temperature 1200 K) at 0.7 K/ps, under 0.3 GPa, and another, PET-MAD, annealed them. VASP, in r²SCAN+rVV10 without spin, then relaxed each glass's atoms and volume at 0 K. The melts were cooled under a load, which was chosen to bring six trial glasses near their measured densities. So fast a quench leaves more disorder than a real glass has, and the composition may really crystallise or unmix.", "cell": "Number 4 of 6. One cell's values scatter about the glass's.", "atoms_in_the_cell": {"Ge": 24, "Se": 41, "Si": 10, "Te": 25}, "structure": {"method": "A learned potential's quench, last relaxed in r²SCAN+rVV10 by our DFT code.", "cubic_cell_side_angstrom": 14.543, "positions_angstrom": {"Ge": [[1.64, 7.15, 7.88], [5.53, 2.35, 9.55], [4.87, 8.38, 0.45], [3.05, 14.19, 9.94], [4.93, 10.46, 2.84], [12.94, 10.21, 6.87], [3.57, 4.25, 7.73], [7.51, 11.51, 5.12], [0.3, 1.31, 12.22], [6.33, 5.44, 2.24], [3.81, 0.88, 6.34], [0.76, 12.21, 12.4], [8.42, 4.02, 2.49], [14.29, 12.75, 1.69], [8.82, 6.94, 13.61], [5.79, 11.59, 9.93], [13.86, 14.52, 8.45], [8.86, 9.63, 10.73], [9.85, 8.66, 4.58], [0.03, 5.05, 10.68], [10.64, 11.95, 2.84], [8.6, 6.54, 10.14], [13.65, 12.81, 4.65], [4.45, 13.07, 5.76]], "Se": [[1.46, 5.01, 1.52], [5.75, 9.91, 4.98], [14.44, 0.01, 3.26], [7.88, 5.44, 8.13], [13.41, 7.38, 2.73], [9.45, 1.82, 2.38], [1.69, 5.1, 12.43], [14.44, 12.4, 6.82], [3.73, 2.43, 1.0], [2.09, 12.04, 10.4], [5.39, 13.96, 9.68], [6.99, 8.13, 10.97], [2.17, 0.95, 8.1], [11.17, 3.85, 8.55], [9.31, 5.17, 11.9], [14.36, 10.98, 3.3], [12.53, 3.54, 2.57], [12.92, 6.79, 10.59], [0.83, 4.96, 8.43], [2.56, 1.98, 4.57], [10.91, 2.48, 13.63], [11.28, 12.96, 4.89], [0.16, 2.08, 14.48], [1.72, 8.47, 9.85], [0.09, 5.01, 5.01], [12.93, 5.43, 13.87], [4.52, 4.97, 3.74], [6.72, 13.31, 6.42], [4.64, 4.59, 9.89], [0.38, 8.55, 6.19], [6.25, 1.68, 3.29], [9.87, 5.61, 1.17], [7.2, 3.0, 14.25], [10.23, 8.17, 9.46], [10.86, 9.58, 2.64], [7.98, 2.23, 10.12], [3.39, 8.73, 2.3], [5.51, 6.09, 0.1], [13.56, 13.82, 12.07], [13.38, 1.54, 6.53], [12.96, 10.4, 9.35]], "Si": [[14.08, 8.77, 10.45], [8.9, 3.4, 8.45], [11.39, 1.76, 7.55], [14.11, 5.2, 2.8], [13.58, 7.04, 4.98], [4.23, 2.76, 3.23], [5.85, 1.62, 1.0], [11.55, 4.12, 0.58], [0.39, 4.32, 14.15], [9.05, 1.72, 0.15]], "Te": [[8.66, 4.7, 4.98], [8.12, 12.61, 2.8], [11.85, 12.8, 0.64], [14.28, 9.8, 12.78], [9.9, 10.54, 12.92], [11.22, 14.41, 9.14], [5.75, 2.56, 6.8], [4.94, 9.68, 8.4], [5.83, 13.97, 14.33], [2.87, 1.16, 12.0], [13.33, 2.73, 10.65], [8.6, 13.9, 13.91], [1.85, 12.83, 0.16], [9.12, 10.13, 6.61], [5.9, 10.98, 12.47], [11.33, 7.08, 6.09], [8.39, 11.89, 9.55], [3.82, 6.85, 6.65], [4.06, 12.91, 3.16], [7.5, 7.14, 4.09], [9.14, 1.86, 6.34], [3.09, 11.31, 7.21], [3.69, 9.39, 12.86], [6.88, 9.9, 1.16], [11.22, 8.28, 13.64]]}}, "density": {"method": "The volume that VASP's r²SCAN+rVV10 gave after the learned potential's quench.", "known_error": "It was about 4% under the measured density in 32 chalcogenide glasses and films.", "g_per_cm3": 4.56}, "thermal_conductivity": {"method": "Calculated by the harmonic theory of Allen and Feldman, in r²SCAN+rVV10 without spin, by our plane-wave PAW DFT code. That relaxed the cell's atoms again at its volume, to 0.003 eV/Å, and found its force constants by perturbation theory, at 300 eV and Γ. They were interpolated to 4×4×4 wavevectors, with the long-ranged forces of the Born charges. A mode's diffusivity sums its couplings to the others by the heat flux, and we gave that sum's delta function a Gaussian's standard deviation of 0.39 meV, which is four spacings of the lower half of the modes. The modes have Bose–Einstein statistics, and the structure is frozen at every temperature. Anharmonicity, the long free paths of sound waves, any electrons' heat and a film's interfaces are left out.", "known_error": "It usually reads low, and it failed its check on changes. For about 35 chalcogenide glasses and films at room temperature, it gave a median of about 0.75 of the measured value, and 0.6 to 1.15 for eight in ten. Most bulk selenides read about 0.7, as did Ge₂Sb₂Te₅, the best-measured film, while one laboratory's films and two Te-rich glasses mostly read high. It followed the changes among bulk Ge–Ga–Se glasses, but among like tellurides it did worse than assuming none. Other temperatures are unchecked, and many such glasses soften or crystallise below 600 K.", "at_300_k_w_per_m_k": 0.138, "along_x_y_and_z_at_300_k_w_per_m_k": [0.127, 0.145, 0.143], "by_temperature_w_per_m_k": {"100 K": 0.126, "150 K": 0.133, "200 K": 0.136, "250 K": 0.137, "300 K": 0.138, "400 K": 0.139, "500 K": 0.14, "600 K": 0.14}}, "dielectric_response": {"method": "Perturbation theory in r²SCAN+rVV10 by our DFT code, on one shifted k-point, with the ions' part from the harmonic modes at Γ. One soft mode can dominate that part in a cell.", "known_error": "These weren't checked against measurements, and defect levels in a quenched cell's gap can inflate them. In 99 chalcogenide cells the electronic constant was a median 6% above that of a method in VASP, and the static one 9%. In this cell, the program warned that the k-points may be too few for this response.", "electronic_dielectric_constant": 9.92, "static_dielectric_constant": 14.9, "mean_born_charges_e": {"Ge": 2.19, "Se": -1.42, "Si": 2.5, "Te": -0.78}}, "run_times": ["r²SCAN+rVV10 relaxation, perturbation theory with a field and Allen–Feldman sums in our DFT code (100 atoms): 909 s on 16 vCPUs (AMD EPYC)."]}